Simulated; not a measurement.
{"formula": "Ag5Se2F2", "space_group": "C2/m", "property": "plasma frequency and Fermi velocity", "method": {"name": "r²SCAN", "program": "The DFT code and BoltzTraP2 26.3.1", "known_error": "In our tests on 28 metals, its plasma frequencies missed the measured ones by 13% in the median and were mostly too high, most of all in the magnets Fe and FeSn, at 1.7 and 2.6 times the measured."}, "notes": ["BoltzTraP2 interpolated the bands from 927 irreducible k-points. The sums over the Fermi surface are at 300 K, without spin–orbit coupling. The plasma frequency is Drude's, unscreened. All electrons are taken to have one mean free path λ, which isn't calculated. Correlations that make electrons heavier are left out."], "structure": {"cell": {"a": 9.51, "b": 5.331, "c": 7.561, "beta": 116.2}, "sites": [["Ag", "2a", 0, 0, 0], ["Ag", "4i", 0.117, 0, 0.421], ["Ag", "4i", 0.3498, 0, 0.2244], ["Se", "4i", 0.1722, 0, 0.8199], ["F", "4i", 0.3757, 0, 0.559]], "relaxed_in": "r²SCAN", "starting_structure": "a calculated one from the Alexandria database"}, "values": {"plasma_frequency_eV": 2.29, "rms_fermi_velocity_1e5_m_per_s": 5.23, "resistivity_times_mean_free_path_1e-16_ohm_m2": 50.8, "lowest_plasma_frequency_eV": 0.89, "highest_plasma_frequency_eV": 3.44, "resistivity_times_mean_free_path_along_best_axis_1e-16_ohm_m2": 23.1, "resistivity_times_mean_free_path_along_worst_axis_1e-16_ohm_m2": 291}, "ground_state": {"method": "r²SCAN", "program": "dft", "energy_above_hull_meV_per_atom": 9, "magnetic_order": "none"}, "notes_on_the_results": {"notes": ["The plasma frequency is 3.44 eV along b, 1.75 at 11° from the normal to the ab plane and 0.89 at 11° from a, with a root mean square of 2.29. On their own k-mesh, these sums have 0.14 states per eV and atom at the Fermi level.", "The resistivity times λ is 23.1 × 10⁻¹⁶ Ω m² along b, 81.1 at 13° from the normal to the ab plane and 291 at 13° from a, with a harmonic mean of 50.8."]}, "run_times": {"this_property": ["r²SCAN single point with band energies, 5 runs (9 atoms, 240 k-points): from 11 s (bands at 128 k-points) to 35 s (bands at 927 k-points) on 16 vCPUs, summing to 96 s.", "BoltzTraP2, band interpolation and Boltzmann transport, 3 runs (9 atoms, 2 bands): from 2 s (128 irreducible k-points) to 5 s (927 irreducible k-points) on 4 vCPUs (AMD EPYC), summing to 10 s.", "Together these used 26 vCPU-minutes."]}}